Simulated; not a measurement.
{"formula": "Sr5Bi3N", "space_group": "I4/mcm", "property": "refractive index and optical absorption", "method": {"name": "r²SCAN+rVV10 by independent particles, moved to HSE06's gap, without excitons, local fields, phonons or spin–orbit coupling", "program": "dft", "known_error": "In our tests on 54 crystals with direct gaps over 1.2 eV, it missed the refractive index measured below the gap by 3% on average, while Abbe numbers were about a quarter too high, and absorption near the edge was often only half the measured."}, "notes": ["If p, d or f levels of Bi form a band edge, spin–orbit coupling mixes them, which can brighten a weak or forbidden transition, though not one that parity forbids.", "The onsets share the error of HSE06's gap. In our tests on 56 compounds of Tl, Pb or Bi, HSE06 without spin–orbit coupling missed the measured gap by 0.5 eV on average, and was usually too wide.", "Coordinates of k are in the reciprocal axes of the conventional cell."], "caution": "Some of these results are doubtful; see the notes after them.", "structure": {"cell": {"a": 8.585, "c": 16.332}, "sites": [["Sr", "4c", 0, 0, 0], ["Sr", "16l", 0.1518, 0.6518, 0.1611], ["Bi", "4a", 0, 0, 0.25], ["Bi", "8h", 0.3727, 0.8727, 0], ["N", "4b", 0, 0.5, 0.25]], "relaxed_in": "r²SCAN+rVV10", "starting_structure": "a calculated one from the Alexandria database"}, "values": {"refractive_index_at_long_wavelengths": 3.15, "electronic_permittivity": 9.89, "refractive_index_at_589_nm": 3.52, "refractive_index_at_589_nm_by_polarisation": {"across c": 3.61, "along c": 3.32}, "birefringence_at_long_wavelengths": 0.172, "birefringence_at_589_nm": 0.294, "abbe_number": null, "onset_of_direct_absorption_at_1_per_μm_eV": 1.09, "onset_above_band_gap_eV": 0.01, "onset_of_direct_absorption_at_10_per_μm_eV": 1.53, "direct_absorption_at_589_nm_per_μm": 7.5, "efficiency_of_an_ideal_solar_cell_0.5_μm_thick_by_direct_absorption_percent": 32.1}, "ground_state": {"method": "r²SCAN+rVV10", "program": "dft", "energy_above_hull_meV_per_atom": 42, "magnetic_order": "none"}, "notes_on_the_results": {"notes": ["Every transition is moved up by 0.24 eV, which makes the least direct gap 1.09 eV, as in HSE06. That is also its band gap, to within 0.02 eV.", "The transition across r²SCAN+rVV10's least direct gap, at a point near k = (0.4, 0, 0), is weak: its Kane energy 2|p|²/m is 0.18 eV, as a mean over polarisations (0.00 across c and 0.54 along c). That is summed over the 2 transitions within about 0.03 eV of the lowest. The first transition at that point whose mean Kane energy is 1 eV or more lies 1.33 eV higher.", "The polarisations' onsets lie close together: their spread, from where one reaches 1 per μm to where all do, is 0.05 eV.", "Up to 8 eV, the mean ε₂, smoothed by 0.1 eV, has peaks of 3.9 at 1.5 eV and 15 at 3.3 eV.", "Light of 589 nm lies above the direct gap, so the index there is the real part of a complex one, which we haven't tested and which can change fast with the wavelength. The mean index rises by 0.9489 from 656 to 486 nm, for an Abbe number of 2.7, which doesn't count, since the crystal absorbs at or near those wavelengths.", "Sunlight (AM1.5G) offers 44.5 mA/cm² above the band gap of 1.08 eV, of which a film 500 nm thick on a mirror, with no reflection at its front, absorbs 44.1. With only the radiative loss of a perfect absorber with that gap, a film's efficiency would be 32.1%.", "Spin–orbit coupling, which is left out, narrows the least direct gap by 0.19 eV, and may move the onsets by as much. The absorption at 589 nm could then be much stronger.", "The remaining notes are on the crystal's structure and ground state.", "Spin–orbit coupling narrows the gap in r²SCAN+rVV10 little, if at all. In our tests on such compounds of Pb, Bi or Po, that gap was typically 20 to 30% narrower than HSE06's, which may itself be too wide."]}, "run_times": {"this_property": ["HSE06 single point with band energies (18 atoms, 32 k-points, bands at 3 k-points): 25 s on 32 vCPUs (AMD EPYC).", "r²SCAN+rVV10 single point with independent-particle optics (18 atoms, 75 k-points, 254 bands, k·p interpolation between the k-points): 2.6 min on 4 vCPUs (AMD EPYC).", "r²SCAN+rVV10 single point with independent-particle optics (18 atoms, 75 k-points, 1 k-point for the optics, 80 empty bands): 22 s on 16 vCPUs (AMD EPYC).", "Together these used 30 vCPU-minutes."]}}